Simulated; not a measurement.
{"film": "amorphous InGaZnO₄ (cooled at 270 K/ps)", "defect": "two H in an oxygen vacancy", "method": "Plane-wave PAW DFT in VASP 6.6.1, with the potentials In_d, Ga_d_GW, Zn, O and H, at 450 eV, in a periodic amorphous cell of about 72 metal atoms, made self-consistent at the one k-point (¼, ¼, ¼). Each run begins with a rough one in PBEsol, which in a charged cell gives a BRMIX warning, as it starts from neutral atoms. Every run is a single point at a structure that r²SCAN relaxed in our DFT code, in a cell that a learned potential had quenched. A defect's structure is a minimum from a search about one site. It needn't be the lowest there, nor its charge the stable one. The cell has one defect for about 100 O, and a uniform background cancels any charge. Its O are matched to the perfect film's by the least movement, which also names any vacant site, and a distance from the defect is from the nearest of that site and its H. r²SCAN and LAK are meta-GGAs, and HSE06 is a screened hybrid. A quadrupole coupling, as NMR sees it, is C_Q = eQV_zz/h, where V_zz is the largest principal value in size of the electric field gradient at the nucleus, with the atoms at rest and no spin. η is that tensor's asymmetry, from 0 to 1, and near 1 the sign of C_Q means little. Q is 2.85783 for ²H, −25.58 for ¹⁷O, 772 for ¹¹⁵In, 107 for ⁷¹Ga and 122 for ⁶⁷Zn, in mb (Pyykkö, Mol. Phys. 116, 1328, 2018), the last good to 8%. The cores are frozen, so their polarisation is left out. The atoms described are any H, any hydroxyl's O, the nearest metal to any H on metal and, where electrons are trapped, the nearby metal or pair of metals whose spheres gain most s electrons in r²SCAN. Beside an H, those must also match the metals that hold the electrons in our DFT code. If that leaves no O or no metal, the most changed one is added, which is that within 4 Å whose 1s level the defect moves most, up or down. In, Ga and Zn count as bonded to O within 2.65, 2.35 and 2.5 Å, and to H within 2.45, 2.2 and 2.25, and H to O within 1.3.", "film's_making": "The film is modelled by 8 cubic, periodic and stoichiometric cells of 168 atoms, with no surface and no hydrogen of their own. A learned potential cooled each from a melt, at 270 K/ps from 1,900 to 700 K, at no pressure. r²SCAN relaxed the cells to zero pressure, though a cube keeps a shear stress of about 1 GPa, and aged them: it put a vacancy (neutral, and +2) or a proton at each O, or a hydride beside each metal atom, relaxed, undid that and relaxed again, and kept any form that was over 0.04 eV lower with no O–O or metal–metal bond. A wider search can still find lower ones. A sputtered or ALD film isn't made so, and its structure may differ.", "known_errors": "Against PySCF's r²SCAN with all electrons in 11 small molecules, the gradients at In, Ga and Zn were on average 10 to 12% too small with the usual potentials, and 2 to 4% with semicore ones, which free the next s and p shells. With either they were about 4% too small at O, and 3% too large at H. In four cells of amorphous InGaZnO₄, semicore potentials raised In's by 10%, Ga's by 9% and Zn's by 4%. No value here is corrected for that. In five defects' cells with the usual potentials, a cutoff of 600 eV or four k-points moved an element's in r²SCAN by under 1% on average. No larger cell was tried, and no second code has repeated a film.", "lab_check": "Against seven measured couplings of Zn, Ga and O in crystalline oxides and hydroxides, r²SCAN's median miss was 20%, which misses our bar of 15%, LAK's 20% and HSE06's 18%. r²SCAN's were 20 to 26% too small at three Ga, 43% at the one Zn, and up to 17% too large at three O. With semicore potentials, which we tried afterwards, its median miss was 18%. We found none at In or H, or in a film.", "series": "Quadrupole couplings: pairs of H in oxygen vacancies in amorphous InGaZnO₄ (cooled at 270 K/ps)", "cell": {"name": "cell 5, site 122", "atoms_with_no_defect": "In24 Ga24 Zn24 O96", "side_Å": 12.91, "film's_density_g/cm³": 5.75}, "charge": "+2", "hydrogen_is": "one H on metal and a hydroxyl", "metals_about_the_vacant_site_in_the_perfect_film": "Ga2Zn", "atoms_within_4_Å_of_the_defect_or_described_below,_by_their_numbers_in_this_cell,_xyz_in_Å": "the vacant site: -0.16 -0.65 0.09; H 167: 0.00 0.00 0.00; H 168: -1.00 -2.17 4.14; O 129: -0.80 -2.95 3.57; Ga 31: 1.55 -0.13 0.54; Zn 50: -1.45 0.39 0.94; O 80: -1.82 -0.99 5.31; O 130: -0.76 -2.51 -1.08; O 153: 1.58 -1.88 1.09; Ga 27: -1.73 -1.06 -1.65; Zn 64: -2.39 -3.21 2.46; Zn 53: 1.01 -2.56 2.86; Zn 60: -0.95 -4.55 5.03; O 88: -1.04 0.35 -2.51; O 133: -0.96 2.13 1.44; O 150: 1.81 1.11 1.81; O 148: 1.72 -1.55 4.33; O 106: -2.78 0.18 -0.58; In 20: 1.08 -3.12 -0.52; Ga 44: -2.17 -2.11 -6.17; In 15: -3.42 -0.65 3.88; O 131: -2.46 -0.99 1.94; O 107: 2.80 0.02 -0.89; O 136: -2.71 -3.70 6.04; O 146: -4.09 -2.71 3.37; O 138: 1.07 2.99 -0.78; Ga 33: 1.45 0.11 5.00; In 18: 1.07 3.09 1.25; O 75: -0.54 -2.53 -5.27; O 121: 1.12 -4.89 5.10; Ga 30: 0.43 1.00 -3.48; O 72: 1.35 -0.83 -3.35; O 123: 0.11 1.34 4.92; O 140: -1.55 -5.89 3.76; In 8: -1.62 1.05 6.09; O 92: -2.56 1.40 4.10; Ga 37: 2.89 -1.12 -2.38; Zn 54: -4.33 -4.07 5.07; In 0: -4.10 -0.91 0.56; O 105: -3.11 -2.19 -2.10", "about_this_form": ["The perfect film here is a lower form of the cell, to which the search for this defect led.", "The film doesn't go back once this defect is undone, so its changes include a lasting rearrangement."], "nuclei": [{"nucleus": "²H of atom 167", "is": "an H on metal", "neighbours_(and_how_many_O_each_metal_has)": "Ga at 1.64 Å (3 O), Zn at 1.77 Å (3 O); nearest O at 2.69 and 2.74 Å", "C_Q_MHz": {"r²SCAN": 0.072, "LAK": 0.074, "HSE06": 0.074}, "η": {"r²SCAN": 0.32, "LAK": 0.32, "HSE06": 0.32}}, {"nucleus": "²H of atom 168", "is": "a hydroxyl's H", "neighbours_(and_how_many_O_each_metal_has)": "nearest O at 0.990 and 1.85 Å; its O has Zn at 1.96 Å (4 O), Zn at 1.99 Å (4 O), Zn at 2.16 Å (5 O)", "C_Q_MHz": {"r²SCAN": 0.22, "LAK": 0.219, "HSE06": 0.221}, "η": {"r²SCAN": 0.02, "LAK": 0.03, "HSE06": 0.02}}, {"nucleus": "¹⁷O of atom 129", "is": "a hydroxyl's O", "neighbours_(and_how_many_O_each_metal_has)": "Zn at 1.96 Å (4 O), Zn at 1.99 Å (4 O), Zn at 2.16 Å (5 O); H at 0.990 Å", "from_the_defect_Å": 0.99, "in_the_perfect_film": "Zn at 1.87 Å (4 O), Zn at 1.88 Å (4 O), Zn at 1.93 Å (5 O)", "moved_from_there_Å": 0.55, "in_the_perfect_film_in_r²SCAN": {"C_Q_MHz": 5.93, "η": 0.29}, "C_Q_MHz": {"r²SCAN": -4.51, "LAK": -4.79, "HSE06": -4.58}, "η": {"r²SCAN": 0.42, "LAK": 0.34, "HSE06": 0.43}}, {"nucleus": "⁷¹Ga of atom 31", "is": "the nearest metal to an H on metal", "neighbours": "O at 1.80, 1.83 and 1.90 Å; H at 1.64 Å; nearest metal Zn at 3.07 Å", "from_the_defect_Å": 1.64, "in_the_perfect_film": "O at 1.84, 1.84, 1.85 and 1.90 Å; nearest metal In at 2.99 Å", "moved_from_there_Å": 0.29, "in_the_perfect_film_in_r²SCAN": {"C_Q_MHz": 6.8, "η": 0.96}, "C_Q_MHz": {"r²SCAN": -16.8, "LAK": -16.7, "HSE06": -17.5}, "η": {"r²SCAN": 0.14, "LAK": 0.15, "HSE06": 0.12}}], "other_atoms_within_4_Å": {"columns": "the atom (and its neighbours), its distance from the defect in Å, C_Q in MHz in the perfect film in r²SCAN, the same here in r²SCAN, LAK and HSE06, and η here in r²SCAN", "rows": ["Zn 50 (3 O and 1 H, was 4 O) 1.77 -21.0 -25.4 -25.6 -26.4 0.49", "O 80 (In2Ga) 1.85 4.12 2.45 -2.28 2.61 0.98", "O 130 (InGaZn) 2.28 -3.86 -4.64 -4.24 -4.91 0.86", "O 153 (InGaZn, was In2GaZn) 2.36 2.06 4.17 3.79 4.39 0.08", "Ga 27 (4 O, was 5 O) 2.38 -18.4 27.0 27.2 28.1 0.95", "Zn 64 (4 O) 2.42 26.4 28.4 28.8 29.0 0.59", "Zn 53 (4 O) 2.42 27.4 -14.3 -14.4 -14.8 0.75", "Zn 60 (5 O) 2.54 -26.0 -12.8 -13.1 -13.0 0.26", "O 88 (Ga2Zn) 2.74 -4.45 -5.17 -4.94 -5.35 0.70", "O 133 (In2Zn2) 2.74 -2.60 -2.46 -2.33 -2.52 0.30", "O 150 (InGa2) 2.79 4.48 -3.89 -3.65 -4.03 0.86", "O 148 (InGaZn) 2.80 5.46 4.95 4.52 5.23 0.36", "O 106 (In2GaZn) 2.82 3.05 2.25 2.14 2.39 0.06", "In 20 (4 O) 2.84 303 199 196 212 0.42", "Ga 44 (4 O) 2.85 13.2 14.7 14.7 15.3 0.77", "In 15 (5 O) 2.86 212 219 216 234 0.71", "O 131 (In2Zn2) 2.89 2.11 1.36 1.25 1.41 0.68", "O 107 (Ga3) 2.93 6.61 6.51 6.13 6.70 0.10", "O 136 (InGaZn2) 2.98 -3.57 -3.45 -3.29 -3.54 0.34", "O 146 (In2Zn2) 3.23 -2.43 -2.40 -2.25 -2.60 0.17", "O 138 (InGaZn) 3.27 5.19 4.54 4.10 4.78 0.67", "Ga 33 (4 O) 3.45 -24.9 -23.1 -23.1 -24.2 0.24", "In 18 (6 O, was 5 O) 3.50 306 -278 -278 -293 0.55", "O 75 (Ga3) 3.54 6.12 5.77 5.33 6.01 0.04", "O 121 (InGaZn, was In2GaZn) 3.58 -3.45 4.33 4.04 4.56 0.73", "Ga 30 (5 O) 3.64 -23.0 -20.3 -20.4 -21.0 1.00", "O 72 (Ga3, was Ga3Zn) 3.71 -4.53 -4.29 -4.06 -4.47 0.93", "O 123 (In2GaZn) 3.76 -3.88 -3.16 -3.03 -3.22 0.29", "O 140 (In2Zn, was In2Zn2) 3.78 -2.38 4.63 4.24 4.87 0.20", "In 8 (6 O) 3.81 -58 -131 -131 -136 0.79", "O 92 (In2Zn2) 3.89 -3.17 -3.07 -2.93 -3.18 0.31", "Ga 37 (4 O) 3.91 -10.0 -6.5 -6.4 -6.7 0.96", "Zn 54 (5 O) 3.94 -17.1 -19.9 -20.3 -20.7 0.42", "In 0 (4 O, was 5 O) 3.97 -364 -276 -272 -291 0.81", "O 105 (InGaZn, was In2GaZn) 3.99 -2.73 4.06 3.77 4.22 0.46"]}, "run_times": ["r²SCAN ground state, with core levels and field gradients, in VASP, 2 runs (168 to 169 atoms): 572 to 758 s each on 16 vCPUs (Intel Xeon).", "LAK ground state, with core levels and field gradients, in VASP (169 atoms): 957 s on 16 vCPUs (AMD EPYC).", "HSE06 ground state, with core levels and field gradients, in VASP (169 atoms): 4,235 s on 16 vCPUs (AMD EPYC)."]}